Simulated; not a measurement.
{"formula": "Pr3UO6Cl3", "space_group": "P6_3/m", "property": "vacancy", "of": {"defect": "Pr vacancy", "charge": 0}, "method": {"name": "r²SCAN supercell, relaxed in a fixed cell", "program": "our DFT code", "known_error": "In 25 pure metals the vacancy's energy was 0.3 eV from the measured one on average and up to 1.1 eV off, and five vacancies other than O's in compounds with a gap were 0.2 to 1.1 eV too low; no alloy or metallic compound was checked, and of magnetic compounds only two oxides, whose O vacancies were 0.3 and 0.9 eV too high."}, "notes": ["It is in a supercell of 78 atoms that repeats every 11.0 Å.", "The 4f electrons of Pr are held in the core, so a vacancy's electrons or holes can't change their number here. If they do in the real crystal, the vacancy takes less energy.", "In the compound the chemical potential of Pr is at most its element's, and wherever it is lower, the vacancy costs less by as much.", "Only the neutral defect was calculated, though in a crystal with a gap a charged one may cost less.", "The values leave out spin–orbit coupling.", "The remaining notes are on the crystal's structure and ground state.", "Pr is calculated as trivalent, with its 4f electrons held in the core, so their moment and levels are left out. Its PAW file is pslibrary's, regenerated with an added f projector that was set by agreement with VASP.", "Pr's filled 4f level can really lie above the anions' bands, and narrow the gap greatly.", "Where empty 5f levels set the gap, that in r²SCAN can be far narrower than a hybrid functional's, and we haven't tested it against measurement.", "With spin–orbit coupling a gap in r²SCAN is usually too narrow, so it needn't be nearer the real one than the gap without.", "The ground state's values with spin–orbit coupling are our DFT code's without it, plus the changes that VASP finds in r²SCAN, since our DFT code can't add it with our PAW files that hold 4f electrons in the core."], "caution": "Some of these results are doubtful; see the notes after them.", "values": {"formation_energy_with_its_atom_put_in_its_element_eV": 12.48, "the_same_with_no_atom_moved_eV": 14.17, "element_as": "double hcp Pr (space group P6_3/mmc)", "change_of_net_moment_without_4f_moments_muB": null}, "structure": {"cell": {"a": 9.475, "c": 5.587}, "sites": [["Pr", "6h", 0.4042, 0.0908, 0.25], ["U", "2c", "1/3", "2/3", 0.25], ["O", "12i", 0.1521, 0.517, 0.0074], ["Cl", "6h", 0.0581, 0.8099, 0.25]], "relaxed_in": "r²SCAN", "starting_structure": "a calculated one from the Materials Project"}, "ground_state": {"method": "r²SCAN", "program": "our DFT code", "energy_above_hull_meV_per_atom": 0, "magnetic_order_without_4f_moments": "none"}, "notes_on_the_results": {"notes": ["In the unrelaxed cell, electrons or holes crowd the bands, for which our own rough estimate has taken 0.57 eV off. Without such corrections, relaxing gains 2.06 eV.", "Relaxing moves the nearest atoms: 6 O by between 0.30 Å inwards and 0.28 Å outwards. That counts only the distance from the site, and the whole move is up to 0.73 Å. The distances that shorten by 0.4 Å or more, to under 3.6 Å, are 1 O–O from 2.74 to 1.42 Å and 2 O–U from 4.27 to 3.54 Å.", "It has no moment in this cell, where both spins share an odd number of electrons equally, though a lone vacancy would have at least one unpaired. A state with 1.0 μB lies 0.06 eV lower in this cell. It was set aside, since it lies higher once each has its estimated correction for band filling. That estimate is rough for such a vacancy, so its moment is unsure. The crystal's gap in r²SCAN is 1.72 eV, and the vacancy leaves 1.0 holes in the valence band or near it. Electrons or holes crowd the band of so small a cell, and an estimate of that, 0.21 eV, has been taken off the energy. Even so, the vacancy's energy can lie 0.5 eV from a lone one's.", "Many real oxides, nitrides and halides trap a hole on one or two anions beside a cation's vacancy, and a functional without exact exchange tends to spread it. So such a vacancy's empty levels may lie much deeper in the gap, and nothing here shows that it is a shallow acceptor.", "A learned potential (PET-OMat) gave DFT its first guess. It also pushed the atoms around this vacancy to look for other minima, and the lowest that it reached in that way led DFT to the form that counts. Such a search can miss a still lower one. Eight further starting structures for DFT had a new bond between two of the vacancy's anions, or one anion moved into the empty site. Those gave no clearly lower form. Also relaxed: the same site from its first guess, 0.16 eV higher (its largest move is O's 0.27 Å); the same site from a starting structure with an anion in the empty site, 0.36 eV higher (its largest move is Cl's 1.30 Å and its shortest new contact is Cl–O at 1.67 Å); the same site from a starting structure with bonded anions, 0.43 eV higher (its largest move is O's 1.74 Å and its shortest new contact is Cl–O at 1.65 Å); the same site from a starting structure with bonded anions, 0.51 eV higher; the same site from a starting structure with an anion in the empty site, 0.69 eV higher; the same site from a starting structure with bonded anions, 0.95 eV higher.", "The remaining notes are on the crystal's structure and ground state.", "The ground state's band edges weren't searched for again with spin–orbit coupling, so its gap with that may be too wide."]}, "run_times": {"this_property": ["The learned potential PET-OMat, relaxations of a supercell with a vacancy (77 atoms, 1 defect position): 83 s on 16 vCPUs (AMD EPYC).", "Our DFT code, r²SCAN relaxation in a fixed cell, 21 runs (2×2×2 k-mesh): from 54 s (78 atoms, 6 steps) to 21 min (77 atoms, spin-polarised, 14 steps) on 16 vCPUs, summing to 89 min.", "Our DFT code, r²SCAN single point, 22 runs (77 atoms): from 62 s (2×2×2 k-mesh) to 3.8 min (3×3×3 k-mesh) on 16 vCPUs (Intel Xeon), summing to 41 min.", "Our DFT code, r²SCAN single point, 2 runs (26 atoms): 22 s (24 k-points) and 35 s (81 k-points) on 4 vCPUs (Intel Xeon).", "Together these used 35 vCPU-hours.", "Its runs, timed or not, include those on the perfect crystal, but not any shared ones behind its element's energy."]}}